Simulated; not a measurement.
{"formula": "TiV2C2", "space_group": "Immm", "property": "phonon spectrum", "method": {"name": "harmonic phonons by finite displacements in r²SCAN", "program": "The DFT code for the forces and phonopy 4.13 for the interpolation, with our own scripts for the force constants and sums", "known_error": "In our tests on crystals that r²SCAN makes metals without moments, the entropy at 298 K was typically 2% from the measured one and at worst 13% too low (13 crystals), the highest optical frequency at Γ, without any longitudinal shift, typically 4% and at worst 14% (14), and the zone's boundary wasn't tested."}, "notes": ["The force constants are from frozen waves at 18 distinct wavevectors, on a superlattice that is at least 11 Å across.", "The electrons are smeared by 0.15 eV, which weakens any anomaly that comes from the Fermi surface.", "The sums over the modes are given whether or not the crystal survives to each temperature, and leave out anharmonicity, thermal expansion and the electrons' part.", "The k-points can move a metal's low modes far: in our tests a denser mesh raised one by half in one metal, and made a large imaginary one real in another.", "An instability that the Fermi surface causes between the calculated wavevectors could be missed, as could a weak one to a uniform strain.", "The Debye temperature is that of a Debye spectrum with the same mean frequency, and can lie far from the usual one, which rests on the sound waves.", "The dispersion's lines are in the reciprocal axes of the conventional cell, and run from Γ up to the wave that doubles the primitive cell. A point with * is interpolated, which is least sure for the lowest branches, and can make a real mode imaginary.", "Wavevectors q are in the reciprocal axes of the conventional cell."], "values": {"has_imaginary_modes": false, "highest_frequency_cm-1": 720, "optical_frequencies_at_gamma_cm-1": [223, 268, 276, 313, 321, 374, 644, 661, 668, 682, 683, 694], "frequencies_at_zone_boundary_cm-1": {"q = (0, 1/2, 1/2)": [91, 185, 202, 232, 253, 274, 305, 354, 397, 636, 646, 674, 680, 711, 720], "q = (0, 0, 1)": [111, 165, 180, 225, 225, 267, 305, 326, 357, 627, 643, 678, 678, 680, 689], "q = (1/2, 1/2, 0)": [142, 268, 270, 276, 278, 320, 333, 373, 393, 627, 643, 685, 688, 705, 715], "q = (1/2, 0, 1/2)": [199, 239, 259, 268, 282, 299, 328, 334, 350, 633, 646, 661, 671, 694, 695]}, "dispersion_cm-1": {"(ζ, 0, 0)": {"ζ = 0": [0, 0, 0, 223, 268, 276, 313, 321, 374, 644, 661, 668, 682, 683, 694], "ζ = 1/4*": [141, 158, 225, 227, 292, 300, 317, 319, 355, 638, 656, 670, 672, 672, 691], "ζ = 1/2": [200, 248, 252, 268, 282, 308, 317, 339, 347, 632, 648, 659, 673, 694, 695], "ζ = 3/4*": [190, 190, 196, 223, 275, 303, 314, 322, 353, 637, 651, 664, 664, 681, 692], "ζ = 1": [111, 165, 180, 225, 225, 267, 305, 326, 357, 627, 643, 678, 678, 680, 689]}, "(0, ζ, 0)": {"ζ = 0": [0, 0, 0, 223, 268, 276, 313, 321, 374, 644, 661, 668, 682, 683, 694], "ζ = 1/4*": [87, 111, 141, 232, 267, 284, 292, 330, 387, 640, 655, 675, 683, 701, 702], "ζ = 1/2": [104, 184, 202, 227, 255, 269, 302, 354, 395, 632, 649, 678, 679, 714, 715], "ζ = 3/4*": [145, 198, 225, 226, 229, 246, 288, 361, 362, 624, 644, 676, 677, 695, 702], "ζ = 1": [111, 165, 180, 225, 225, 267, 305, 326, 357, 627, 643, 678, 678, 680, 689]}, "(0, 0, ζ)": {"ζ = 0": [0, 0, 0, 223, 268, 276, 313, 321, 374, 644, 661, 668, 682, 683, 694], "ζ = 1/4*": [35, 53, 72, 218, 264, 280, 312, 322, 370, 642, 656, 673, 681, 684, 691], "ζ = 1/2": [69, 103, 139, 205, 253, 286, 309, 323, 362, 637, 651, 678, 680, 685, 687], "ζ = 3/4*": [97, 145, 189, 195, 237, 280, 306, 325, 357, 630, 645, 679, 680, 680, 688], "ζ = 1": [111, 165, 180, 225, 225, 267, 305, 326, 357, 627, 643, 678, 678, 680, 689]}}, "density_of_states": {"bin_width_cm-1": 40, "percent_of_modes": [0, 0, 2, 4, 5, 7, 12, 14, 10, 6, 0, 0, 0, 0, 0, 7, 16, 17]}, "mean_frequency_cm-1": 429, "mean_frequency_by_element_cm-1": {"Ti": 262, "V": 302, "C": 641}, "debye_temperature_of_the_mean_frequency_K": 824, "widest_gap_cm-1": 225, "branch_groups": [{"branches": 9, "range_cm-1": [0, 399], "kinetic_energy_percent": {"V": 63, "Ti": 32}}, {"branches": 6, "range_cm-1": [624, 720], "kinetic_energy_percent": {"C": 93}}], "zero_point_energy_meV_per_atom": 79.9, "vibrational_free_energy_meV_per_atom": {"50 K": 80, "100 K": 79, "200 K": 74, "298 K": 62, "600 K": -8, "1000 K": -154}, "vibrational_entropy_J_per_K_mol_atoms": {"50 K": 0.3, "100 K": 2.3, "200 K": 8.5, "298 K": 14.6, "600 K": 28.8, "1000 K": 40.7}, "isochoric_heat_capacity_J_per_K_mol_atoms": {"50 K": 1.1, "100 K": 5.4, "200 K": 12.9, "298 K": 17.4, "600 K": 22.5, "1000 K": 24.0}, "isochoric_specific_heat_at_298_K_J_per_g_K": 0.5, "mean_on_site_force_constant_N_per_m": {"Ti": 228, "V": 310, "C": 300}, "rms_displacement_along_one_axis_at_298_K_Å": {"Ti": 0.063, "V": 0.051, "C": 0.058}, "rms_displacement_along_one_axis_at_0_K_Å": {"Ti": 0.04, "V": 0.035, "C": 0.049}, "rms_displacement_by_axis_at_298_K_Å": {"Ti": {"a": 0.051, "b": 0.083, "c": 0.05}, "V": {"a": 0.05, "b": 0.048, "c": 0.055}, "C": {"a": 0.056, "b": 0.057, "c": 0.06}}}, "structure": {"cell": {"a": 2.996, "b": 4.008, "c": 9.201}, "sites": [["Ti", "2a", 0, 0, 0], ["V", "4i", 0, 0, 0.3107], ["C", "4j", 0.5, 0, 0.1653]], "relaxed_in": "r²SCAN", "starting_structure": "a calculated one from the Alexandria database"}, "ground_state": {"method": "r²SCAN", "program": "dft", "energy_above_hull_meV_per_atom": 13, "magnetic_order": "none"}, "notes_on_the_results": {"notes": ["The zone's boundary is listed only where a wave doubles the cell. The softest mode there has 87% of its kinetic energy on Ti and 11% on V, and moves the atoms mostly along b. Ti moves furthest."]}, "run_times": {"this_property": ["r²SCAN single point (5 atoms, 1,536 k-points): 14 s on 4 vCPUs (Intel Xeon 6975P-C).", "r²SCAN single point, 91 runs: from 11 s (5 atoms, 1,536 k-points) to 3.0 min (20 atoms, 384 k-points) on 16 vCPUs, summing to 2.0 h.", "phonopy, phonon spectrum and thermal properties from given force constants (5 atoms): 2 s on 4 vCPUs (AMD EPYC).", "phonopy, phonon density of states from given force constants (5 atoms): 2 s on 4 vCPUs (AMD EPYC).", "phonopy, phonon dispersion from given force constants (5 atoms): 2 s on 4 vCPUs (AMD EPYC).", "Together these used 32 vCPU-hours."]}}